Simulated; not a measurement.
{"material": "ZrO2 with In on 6.25% of the cation sites and Ta on 6.25% of the cation sites, stress-free", "series": ["Fluorite oxides with 2 In on cation sites and 2 Ta on cation sites, in a cell of 32 formula units, stress-free: the host changes", "ZrO2 with 2 X on cation sites and 2 Ta on cation sites, in a cell of 32 formula units, stress-free: the element X changes", "ZrO2 with n In on cation sites and n Ta on cation sites, in a cell of 32 formula units, stress-free: the number n changes"], "method": "Plane-wave PAW DFT in our DFT code, with static nuclei, in a neutral periodic cell of 32 formula units, Zr28In2Ta2O64. Structures were searched with the learned potential PET-MAD, which also proposed the steps, and relaxed on r²SCAN+rVV10's forces at the k-point (¼, ¼, ¼). Values in r²SCAN, PBEsol and LDA are each relaxed again in that functional, on its own lattice, and HSE06's are single points on the r²SCAN+rVV10 structures. Energies, gaps and charges are taken on four k-points that include Γ, after a search for lower electronic states, which also tries spin in the main method, and in the others if the gap is narrow. A gap is between the last filled and the first empty level there, a defect's included. The smooth cutoff is centred at 570 eV, or 510 eV in HSE06. The cell's edges are free and its angles held. The polar phase's long axis is a, its polar and spacer layers alternate along b, and its polar axis is c. Space groups are those of the pure oxides. The starting state was tested for a plateau by relaxing its atoms further, towards 0.001 eV/Å, and then its cell if they moved, and any fall of over 0.5 meV per formula unit was kept. The reversed states and any minimum on a route weren't tested so. The cations are in one fixed quasi-random arrangement. Coordinations are Hoppe's effective ones, with their weighted bond lengths. The dopants' and vacancies' sites aren't searched again in the reversed state, so it can differ in energy. Uniform reversal is a climbing elastic band on which the rows of anions along c are held in step, as is the ions' net shift along a and b. The atoms are otherwise free. A barrier is its top over the starting state. That top wasn't tested for a second unstable direction, so a lower way may lie beside it. The polarisation is half the charge that a reversal moves along c, by Berry phases. Those phases, and the images' and the reversed state's energies, are at (¼, ¼, ¼). The steepest slope is the field along c at which the band's own path would run downhill throughout. Nothing is relaxed in a field, so it only estimates the intrinsic coercive field. Real films switch by nuclei and moving walls, at lower fields. The free path holds no atoms, and its barrier depends on the cell's size. It was searched with PET-MAD, on which its way between the saddles rests. The other methods have only the saddle that is highest in the main one.", "known_errors": ["The checks against measurements give mean differences, for r²SCAN+rVV10 unless another method is named. Our marks were set beforehand. A value's is in brackets, and changes between compositions or stresses have to be within 50% of their size, with 80% going the right way.", "The polarisation by the tetragonal route, against spontaneous ones inferred from Y-doped HfO2 films: 12% off on 3 values (mark 20%). This met our marks.", "That polarisation, against √3 times the remanent one of (111) HfO2 films with Ce, Y or Zr: 2.1 times as large on 5 values (mark 20%); the changes are 46% off; 2 of 2 go the right way. This missed our marks. A remanent value counts only the part of a film that is polar and switches.", "The steepest slope of a uniform reversal's energy against its polarisation, on the route where it's least, against the coercive fields along c of (111) HfO2 films with Ce, Y or Zr: 7.7 times as large on 5 values (mark 50%). This missed our marks. Films switch by nuclei and moving walls.", "Barriers have no measured values. Other dopants weren't checked, nor the effects of vacancies or strain.", "VASP's r²SCAN+rVV10 differs by 4% on 22 barriers (of 74 meV per formula unit on average).", "In undoped crystals, on 24 barriers (of 106 meV per formula unit on average), the differences from the RPA are 5% for r²SCAN+rVV10, 7% for r²SCAN, 5% for PBEsol, 9% for LDA and 12% for HSE06.", "The free path is searched twice, the second time harder, and the lower sound one is kept. ", "Our DFT code warns that the Berry phases' mesh is coarse, but 2×2×4 k-points changed 15 polarisations by 0.3% at most.", "Another quasi-random arrangement of the dopants changed 48 uniform barriers by 11% on average, and 37 meV per formula unit at most."], "starting_state": {"r²SCAN+rVV10": {"a_b_c_A": [5.268, 5.052, 5.08], "volume_per_cation_site_A3": 33.8, "by_element": {"In": {"coordination": 6.5, "bond_A": 2.195, "bader_charge_e": 2.03}, "Zr": {"coordination": 6.7, "bond_A": 2.145, "bader_charge_e": 2.69}, "Ta": {"coordination": 6.6, "bond_A": 2.044, "bader_charge_e": 3.04}, "O": {"coordination": 3.4, "bond_A": 2.138, "bader_charge_e": -1.34}}, "mean_anion_shifts_from_fluorite_A": {"tetragonal_along_a": 0.36, "polar_along_c": 0.285, "antipolar_along_c": 0.283}}, "gap_eV": {"r²SCAN+rVV10": 4.17, "HSE06": 5.29}}, "uniform_reversal": {"by the tetragonal structure": {"motion": "The threefold oxygens go back through their fluorite sites, and the same layers end polar.", "barrier_meV_per_formula_unit": {"r²SCAN+rVV10": 42.7, "r²SCAN": 40.8, "PBEsol": 41.7, "LDA": 40.0, "HSE06": 41.2}, "polarisation_uC_per_cm2": {"r²SCAN+rVV10": 53.4, "r²SCAN": 51.1, "PBEsol": 54.0, "LDA": 56.2}, "steepest_slope_as_a_field_there_and_back_MV_per_cm": {"r²SCAN+rVV10": [10.0, 11.4], "r²SCAN": [8.8, 10.6], "PBEsol": [9.9, 11.6], "LDA": [10.5, 11.6]}, "reversed_state's_energy_meV_per_formula_unit": {"r²SCAN+rVV10": -1.4, "r²SCAN": -1.3, "PBEsol": -1.3, "LDA": -1.3}, "r²SCAN+rVV10": {"tetragonal_minimum": "yes", "anions'_mean_travel_against_the_cations_A": 0.572, "effective_charge_of_an_anion_over_that_travel_e": -1.97, "images": {"charge_switched_uC_per_cm2": [0.0, 7.5, 14.7, 22.4, 31.6, 41.2, 53.9, 65.4, 76.2, 84.7, 92.2, 99.3, 106.8], "energy_meV_per_formula_unit": [0.0, 6.5, 20.8, 34.9, 41.0, 37.3, 32.4, 37.8, 42.9, 37.5, 22.3, 6.0, -1.4], "largest_force_left_eV_per_A": 0.04}}, "top": {"r²SCAN+rVV10": {"a_b_c_A": [5.248, 5.084, 5.087], "volume_per_cation_site_A3": 33.94, "by_element": {"In": {"coordination": 5.9, "bond_A": 2.174, "bader_charge_e": 2.03}, "Zr": {"coordination": 6.3, "bond_A": 2.136, "bader_charge_e": 2.69}, "Ta": {"coordination": 5.6, "bond_A": 1.997, "bader_charge_e": 3.03}, "O": {"coordination": 3.1, "bond_A": 2.126, "bader_charge_e": -1.34}}, "mean_anion_shifts_from_fluorite_A": {"tetragonal_along_a": 0.314, "polar_along_c": -0.115, "antipolar_along_c": -0.084}}, "gap_eV": {"r²SCAN+rVV10": 4.33, "HSE06": 5.46}}}, "with the layers changing roles": {"motion": "The spacer layers turn polar as the polar ones turn into spacers. Halfway is the Pbcn structure, or the tetragonal one where the antipolar shift vanishes.", "barrier_meV_per_formula_unit": {"r²SCAN+rVV10": 86.8, "r²SCAN": 59.1, "PBEsol": 87.2, "HSE06": 43.4}, "HSE06_along_the_band": {"about": "The r²SCAN+rVV10 top is image 8, where the start is 0. HSE06 was run on each inner image whose r²SCAN+rVV10 energy over the start is positive and exceeds 80% of HSE06's at that top, and its highest counts as its top. Its own path wasn't relaxed.", "energy_by_image_meV_per_formula_unit": {"2": 26.4, "3": 41.8, "4": 33.5, "5": 24.9, "6": 17.1, "7": 25.2, "8": 35.0, "9": 43.4, "10": 28.1}}, "another_way": "In r²SCAN+rVV10 this band keeps an antipolar shift halfway, as the Pbcn structure does. A second band to the same state, begun by the tetragonal structure, has a barrier of 45.4 meV per formula unit. So this route's other values aren't for the lowest way to that state.", "polarisation_uC_per_cm2": {"r²SCAN+rVV10": 53.5, "r²SCAN": 51.2, "PBEsol": 54.1, "LDA": 56.3}, "steepest_slope_as_a_field_there_and_back_MV_per_cm": {"r²SCAN+rVV10": [13.6, 13.4], "r²SCAN": [10.6, 10.5], "PBEsol": [13.6, 13.4]}, "reversed_state's_energy_meV_per_formula_unit": {"r²SCAN+rVV10": 1.2, "r²SCAN": 1.4, "PBEsol": 1.3, "LDA": 1.4}, "no_field": "In LDA the band takes another way, or is too irregular for one.", "antipolar_shift_near_halfway_A": {"r²SCAN+rVV10": 0.37, "r²SCAN": 0.38, "PBEsol": 0.36, "LDA": 0.0}, "r²SCAN+rVV10": {"anions'_mean_travel_against_the_cations_A": 0.573, "effective_charge_of_an_anion_over_that_travel_e": -1.97, "images": {"charge_switched_uC_per_cm2": [0.0, 10.8, 23.5, 36.1, 48.5, 50.9, 52.7, 55.3, 57.9, 70.5, 83.7, 96.4, 107.1], "energy_meV_per_formula_unit": [0.0, 12.0, 44.4, 75.8, 86.5, 85.8, 85.4, 85.9, 86.7, 77.0, 45.6, 13.0, 1.2], "largest_force_left_eV_per_A": 0.04}}, "top": {"r²SCAN+rVV10": {"a_b_c_A": [5.576, 5.027, 5.158], "volume_per_cation_site_A3": 36.15, "by_element": {"In": {"coordination": 5.8, "bond_A": 2.154, "bader_charge_e": 2.03}, "Zr": {"coordination": 5.7, "bond_A": 2.094, "bader_charge_e": 2.7}, "Ta": {"coordination": 5.6, "bond_A": 1.984, "bader_charge_e": 3.05}, "O": {"coordination": 2.8, "bond_A": 2.088, "bader_charge_e": -1.34}}, "mean_anion_shifts_from_fluorite_A": {"tetragonal_along_a": 0.501, "polar_along_c": -0.029, "antipolar_along_c": 0.312}}, "gap_eV": {"r²SCAN+rVV10": 4.66, "HSE06": 5.79}}}, "across the cation planes": {"motion": "The threefold oxygens go on through a plane of cations, by the Pbcm structure. That moves charge the opposite way to the other two routes.", "barrier_meV_per_formula_unit": {"r²SCAN+rVV10": 126.8, "r²SCAN": 139.3, "PBEsol": 131.8, "LDA": 128.4, "HSE06": 159.8}, "polarisation_uC_per_cm2": {"r²SCAN+rVV10": 67.0, "r²SCAN": 68.7, "PBEsol": 66.9, "LDA": 66.5}, "steepest_slope_as_a_field_there_and_back_MV_per_cm": {"r²SCAN+rVV10": [13.8, 13.6], "r²SCAN": [14.7, 14.4], "PBEsol": [14.5, 14.3], "LDA": [14.5, 14.4]}, "reversed_state's_energy_meV_per_formula_unit": {"r²SCAN+rVV10": 0.5, "r²SCAN": 0.7, "PBEsol": 0.6, "LDA": 0.5}, "r²SCAN+rVV10": {"anions'_mean_travel_against_the_cations_A": 0.699, "effective_charge_of_an_anion_over_that_travel_e": -2.02, "images": {"charge_switched_uC_per_cm2": [0.0, 8.8, 19.3, 32.9, 49.1, 66.6, 84.4, 100.8, 114.6, 125.4, 134.0], "energy_meV_per_formula_unit": [0.0, 8.5, 33.8, 73.0, 111.3, 126.8, 110.9, 73.3, 33.9, 8.6, 0.5], "largest_force_left_eV_per_A": 0.04}}, "top": {"r²SCAN+rVV10": {"a_b_c_A": [5.286, 5.0, 4.993], "volume_per_cation_site_A3": 33.0, "by_element": {"In": {"coordination": 5.9, "bond_A": 2.164, "bader_charge_e": 2.02}, "Zr": {"coordination": 6.2, "bond_A": 2.131, "bader_charge_e": 2.68}, "Ta": {"coordination": 5.8, "bond_A": 1.997, "bader_charge_e": 3.01}, "O": {"coordination": 3.0, "bond_A": 2.108, "bader_charge_e": -1.33}}, "mean_anion_shifts_from_fluorite_A": {"tetragonal_along_a": 0.369, "polar_along_c": 0.621, "antipolar_along_c": 0.621}}, "gap_eV": {"r²SCAN+rVV10": 4.25, "HSE06": 5.28}}}}, "easiest_uniform_route": {"r²SCAN+rVV10": "by the tetragonal structure", "HSE06": "by the tetragonal structure", "note": "r²SCAN+rVV10 counts the second band with the layers changing roles. The other methods have only the first bands."}, "lowest_free_path_found": {"search": "PET-MAD relaxed 14 paths, towards 3 reversed states. The one that was kept, by its r²SCAN+rVV10 top, began as the route by the tetragonal structure, taken as a moving front. It has 3 high summits in PET-MAD, of which r²SCAN+rVV10 refined 2. No path began from the second, lower band with the layers changing roles, which might have led to a lower one.", "barrier_meV_per_formula_unit": {"r²SCAN+rVV10": 38.8, "r²SCAN": 36.8, "PBEsol": 37.9, "LDA": 35.2, "HSE06": 37.1}, "r²SCAN+rVV10": {"barrier_eV_per_cell": 1.24, "barrier_over_the_lowest_uniform_one": 0.91, "rows_of_oxygen_at_the_top": {"under a fifth of the way": 0, "on their way": 8, "over four fifths of the way": 0}}, "top": {"r²SCAN+rVV10": {"a_b_c_A": [5.248, 5.081, 5.089], "volume_per_cation_site_A3": 33.92, "by_element": {"In": {"coordination": 5.8, "bond_A": 2.164, "bader_charge_e": 2.02}, "Zr": {"coordination": 6.4, "bond_A": 2.139, "bader_charge_e": 2.69}, "Ta": {"coordination": 5.7, "bond_A": 2.002, "bader_charge_e": 3.03}, "O": {"coordination": 3.1, "bond_A": 2.128, "bader_charge_e": -1.34}}, "mean_anion_shifts_from_fluorite_A": {"tetragonal_along_a": 0.313, "polar_along_c": 0.111, "antipolar_along_c": 0.088}}, "gap_eV": {"r²SCAN+rVV10": 4.34, "HSE06": 5.48}}}, "changes": {"from": "ZrO2, stress-free", "the barrier to uniform reversal by the tetragonal structure, in meV per formula unit": {"r²SCAN+rVV10": 0.5, "r²SCAN": 0.0, "PBEsol": 0.2, "LDA": 1.0, "HSE06": 0.1, "methods_agree_on_the_sign": "too close to tell"}, "the barrier to uniform reversal with the layers changing roles, in meV per formula unit": {"r²SCAN+rVV10": -22.3, "r²SCAN": -20.1, "PBEsol": -20.8, "HSE06": -16.1, "methods_agree_on_the_sign": "yes among these, but there is no value in LDA", "note": "The other case's record lists a doubt on this."}, "the barrier to uniform reversal across the cation planes, in meV per formula unit": {"r²SCAN+rVV10": -2.3, "r²SCAN": -3.1, "PBEsol": -3.0, "LDA": -2.3, "HSE06": -4.0, "methods_agree_on_the_sign": "yes"}, "the barrier on the lowest free path found, in meV per formula unit": {"r²SCAN+rVV10": -3.4, "r²SCAN": -4.0, "PBEsol": -3.7, "LDA": -3.1, "HSE06": -3.8, "methods_agree_on_the_sign": "yes", "note": "The two paths differ in kind, as only one has its rows in step at its top."}, "the polarisation that reverses by the tetragonal structure, in μC/cm²": {"r²SCAN+rVV10": -0.3, "r²SCAN": -0.6, "PBEsol": -0.5, "LDA": -0.2, "methods_agree_on_the_sign": "too close to tell"}, "the polarisation that reverses across the cation planes, in μC/cm²": {"r²SCAN+rVV10": 0.5, "r²SCAN": 0.9, "PBEsol": 0.7, "LDA": 0.4, "methods_agree_on_the_sign": "yes"}}, "r²SCAN+rVV10_structure_at_the_top_by_the_tetragonal_structure": {"cell_A": [[10.496, 0.0, 0.0], [0.0, 10.169, 0.0], [0.0, 0.0, 10.175]], "fractional_positions": {"In": "0.9927 0.9989 0.0267; 0.4954 0.5047 0.5261", "Zr": "0.9920 0.0033 0.5239; 0.9999 0.2420 0.2717; 0.0051 0.2423 0.7788; 0.9938 0.4952 0.0247; 0.9987 0.5040 0.5259; 0.0055 0.7513 0.2719; 0.0077 0.7461 0.7798; 0.2597 0.0053 0.2751; 0.2548 0.0042 0.7787; 0.2434 0.2443 0.0281; 0.2435 0.2459 0.5318; 0.2510 0.4965 0.7757; 0.2474 0.7441 0.0247; 0.2414 0.7545 0.5235; 0.4961 0.0034 0.0278; 0.4923 0.0028 0.5276; 0.5080 0.2481 0.2799; 0.5087 0.2521 0.7740; 0.4952 0.4991 0.0234; 0.5087 0.7459 0.2770; 0.7526 0.9982 0.2762; 0.7528 0.0015 0.7775; 0.7416 0.2451 0.0265; 0.7456 0.2465 0.5266; 0.7599 0.5028 0.2776; 0.7573 0.4987 0.7704; 0.7482 0.7462 0.0260; 0.7483 0.7472 0.5250", "Ta": "0.2586 0.5034 0.2806; 0.5073 0.7427 0.7772", "O": "0.1489 0.1178 0.1545; 0.1023 0.1288 0.4041; 0.1453 0.1170 0.6507; 0.1063 0.1158 0.9000; 0.0852 0.3544 0.1299; 0.1695 0.3760 0.3822; 0.0942 0.3634 0.6353; 0.1567 0.3616 0.8853; 0.1590 0.6062 0.1521; 0.1049 0.6206 0.3955; 0.1535 0.6170 0.6465; 0.1038 0.6150 0.9026; 0.0951 0.8489 0.1229; 0.1561 0.8711 0.3787; 0.0820 0.8567 0.6250; 0.1691 0.8526 0.8701; 0.3980 0.1374 0.1484; 0.3537 0.1366 0.3992; 0.3962 0.1402 0.6488; 0.3543 0.1239 0.9033; 0.3289 0.3985 0.1342; 0.4129 0.3998 0.3681; 0.3433 0.3911 0.6326; 0.4042 0.3797 0.8875; 0.4039 0.6397 0.1361; 0.3446 0.6381 0.3813; 0.4062 0.6577 0.6392; 0.3554 0.6316 0.8836; 0.3410 0.8932 0.1251; 0.4094 0.8861 0.3810; 0.3283 0.9041 0.6201; 0.4177 0.8780 0.8745; 0.6442 0.1154 0.1489; 0.6016 0.1179 0.4008; 0.6458 0.1210 0.6496; 0.6015 0.1209 0.8987; 0.5833 0.3585 0.1284; 0.6675 0.3558 0.3750; 0.6010 0.3706 0.6379; 0.6566 0.3710 0.8873; 0.6516 0.6142 0.1445; 0.6082 0.6183 0.3972; 0.6527 0.6345 0.6602; 0.5964 0.6238 0.8953; 0.5941 0.8669 0.1418; 0.6542 0.8676 0.3958; 0.5794 0.8701 0.6512; 0.6577 0.8635 0.8898; 0.8896 0.1272 0.1522; 0.8510 0.1272 0.4004; 0.8970 0.1328 0.6482; 0.8490 0.1355 0.8947; 0.8375 0.3826 0.1322; 0.9171 0.3869 0.3808; 0.8450 0.3880 0.6283; 0.9084 0.3853 0.8793; 0.9041 0.6228 0.1524; 0.8557 0.6303 0.4023; 0.9020 0.6308 0.6503; 0.8511 0.6274 0.9007; 0.8428 0.8733 0.1427; 0.9068 0.8836 0.3835; 0.8329 0.8923 0.6285; 0.9063 0.8831 0.8788"}}, "notes_on_the_results": {"doubts": ["In LDA the band with the layers changing roles settled on another way than in r²SCAN+rVV10, so its top (43.4 meV per formula unit) isn't counted as this route's barrier."]}, "run_times": ["tighter r²SCAN+rVV10 relaxations of the phases in our DFT code, 14 runs (96 atoms): 47 to 264 s each on 8 vCPUs (AMD EPYC, Intel Xeon).", "one route's r²SCAN+rVV10 relaxations and elastic bands in our DFT code, with starts and steps from PET-MAD, 4 runs (96 atoms): 504 to 1,080 s each on 8 vCPUs (AMD EPYC).", "a search for paths with PET-MAD, and its r²SCAN+rVV10 saddles in our DFT code, 2 runs (96 atoms): 1,043 to 1,839 s each on 16 vCPUs (AMD EPYC).", "r²SCAN+rVV10 single points in our DFT code, with a search for lower electronic states and Bader charges (96 atoms): 724 s on 16 vCPUs (AMD EPYC).", "the phases, bands and saddle relaxed again in r²SCAN, in our DFT code, with steps from PET-MAD (96 atoms): 1,815 s on 8 vCPUs (AMD EPYC).", "tighter r²SCAN relaxations of the phases in our DFT code (96 atoms): 403 s on 8 vCPUs (Intel Xeon).", "r²SCAN single points in our DFT code, with a search for lower electronic states (96 atoms): 494 s on 16 vCPUs (AMD EPYC).", "the phases, bands and saddle relaxed again in PBEsol, in our DFT code, with steps from PET-MAD (96 atoms): 1,170 s on 8 vCPUs (AMD EPYC).", "tighter PBEsol relaxations of the phases in our DFT code (96 atoms): 198 s on 8 vCPUs (Intel Xeon).", "PBEsol single points in our DFT code, with a search for lower electronic states (96 atoms): 99 s on 16 vCPUs (AMD EPYC).", "the phases, bands and saddle relaxed again in LDA, in our DFT code, with steps from PET-MAD (96 atoms): 2,745 s on 8 vCPUs (AMD EPYC).", "tighter LDA relaxations of the phases in our DFT code (96 atoms): 127 s on 8 vCPUs (AMD EPYC).", "LDA single points in our DFT code, with a search for lower electronic states (96 atoms): 82 s on 16 vCPUs (AMD EPYC).", "HSE06 single points in our DFT code, with a search for lower electronic states (96 atoms): 72 s on one H200.", "r²SCAN+rVV10 single points in our DFT code, with a search for lower electronic states and Berry phases (96 atoms): 1,126 s on 16 vCPUs (AMD EPYC).", "r²SCAN single points in our DFT code, with a search for lower electronic states and Berry phases (96 atoms): 1,112 s on 16 vCPUs (AMD EPYC).", "PBEsol single points in our DFT code, with a search for lower electronic states and Berry phases (96 atoms): 335 s on 16 vCPUs (AMD EPYC).", "LDA single points in our DFT code, with a search for lower electronic states and Berry phases (96 atoms): 289 s on 16 vCPUs (AMD EPYC).", "r²SCAN+rVV10 single points in our DFT code, with a search for lower electronic states, 3 runs (96 atoms): 132 to 234 s each on 16 vCPUs (AMD EPYC, Intel Xeon).", "HSE06 single points in our DFT code, with a search for lower electronic states (96 atoms): 92 s on one H100."]}